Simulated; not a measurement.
{"formula": "Ca3Ni2Cu2Sb4", "space_group": "P-3m1", "property": "electric field gradients and quadrupole couplings", "method": {"name": "r²SCAN", "program": "our DFT code", "known_error": "In our tests on 74 crystals, 83 quadrupole couplings of various elements lay typically 10% from the measured ones, and within 25% four times in five, though small ones can be far off."}, "notes": ["The gradients are for atoms at rest. Vzz is the tensor's principal value of largest size. A coupling is the size of eQVzz/h, for the isotope's tabulated quadrupole moment Q (Stone, IAEA, INDC(NDS)-0833, 2021). A site's number counts its element's sites in the structure's order.", "Spin–orbit coupling is left out, which can move the gradients at and beside Sb. In our tests it moved some heavy elements' by next to nothing, and Bi's in Bi₂Se₃ by over half.", "The gradient at Ni is less sure than the known error says. In our repeats of gradients over 0.3 × 10²¹ V/m² that passed our other checks, our DFT code's and VASP's sizes differed by over a quarter at 17 of 48 sites of Ni and 12 of 44 of Ir, against 4% of all others."], "structure": {"cell": {"a": 4.33, "c": 15.435}, "sites": [["Ca", "1a", 0, 0, 0], ["Ca", "2c", 0, 0, 0.2748], ["Ni", "2d", "1/3", "2/3", 0.4348], ["Cu", "2d", "1/3", "2/3", 0.8566], ["Sb", "2d", "1/3", "2/3", 0.1356], ["Sb", "2d", "1/3", "2/3", 0.5949]], "relaxed_in": "r²SCAN", "starting_structure": "a calculated one from the Alexandria database"}, "values": {"sites": {"Ca1": {"Vzz_1e21_V_per_m2": -0.18, "asymmetry": 0.0, "isotope": "43Ca", "quadrupole_coupling_size_MHz": 0.176, "highest_NQR_line_MHz": 0.038}, "Ca2": {"Vzz_1e21_V_per_m2": -0.4, "asymmetry": 0.0, "isotope": "43Ca", "quadrupole_coupling_size_MHz": 0.399, "highest_NQR_line_MHz": 0.086}, "Ni": {"Vzz_1e21_V_per_m2": 2.49, "asymmetry": 0.0, "isotope": "61Ni", "quadrupole_coupling_size_MHz": 9.76, "highest_NQR_line_MHz": 4.88}, "Cu": {"Vzz_1e21_V_per_m2": 6.82, "asymmetry": 0.0, "Vzz_axis": "along c", "isotope": "63Cu", "quadrupole_coupling_size_MHz": 36.3, "highest_NQR_line_MHz": 18.1}, "Sb1": {"Vzz_1e21_V_per_m2": -3.8, "asymmetry": 0.0, "isotope": "121Sb", "quadrupole_coupling_size_MHz": 50.0, "highest_NQR_line_MHz": 15.0}, "Sb2": {"Vzz_1e21_V_per_m2": -1.6, "asymmetry": 0.0, "isotope": "121Sb", "quadrupole_coupling_size_MHz": 21.0, "highest_NQR_line_MHz": 6.31}}}, "ground_state": {"method": "r²SCAN", "program": "our DFT code", "energy_above_hull_meV_per_atom": 68, "magnetic_order": "none"}, "notes_on_the_results": {"notes": ["By Löwdin's projections, Cu's d orbitals hold 9.79 electrons, and dxy + dx²−y² − (dxz + dyz)/2 − dz² is −0.05, with z along the axis of Vzz. These counts move charge from anions to cations, so they compare only between sites with like neighbours, and to about 0.03 electron. A positive imbalance makes Vzz more positive, but uneven p orbitals, which aren't counted, often outweigh it.", "At Ca1, Ca2, Ni, Sb1 and Sb2, a coarser mesh of k-points may change the gradient by up to a quarter, or by 0.04 × 10²¹ V/m² where it is small."]}, "run_times": {"this_property": ["Our DFT code, r²SCAN single point with electric field gradients (11 atoms, 972 k-points): 31 s on 16 vCPUs (Intel Xeon).", "Our DFT code, r²SCAN single point with electric field gradients (11 atoms, 450 k-points): 24 s on 4 vCPUs (AMD EPYC).", "Our DFT code, r²SCAN single point (11 atoms, 450 k-points): 37 s on 4 vCPUs (AMD EPYC).", "Together these used 12 vCPU-minutes."]}}